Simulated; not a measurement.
{"formula": "Cs2NaInBi2", "space_group": "Ibam", "property": "band gap under pressure", "method": {"name": "r²SCAN+rVV10, from cells of slightly less and more volume with the shape and atoms relaxed, at 0 K", "program": "dft", "known_error": "In our tests of r²SCAN on nine mostly stiff crystals without moments, the gap's dE/d ln V was on average 1.0 eV from the measured one and its dE/dP 7 meV per GPa, though a soft crystal's error per GPa can be many times that."}, "notes": ["The remaining notes are on the crystal's structure and ground state.", "The ground state's two gaps alone don't show whether spin–orbit coupling has inverted the bands.", "Without spin–orbit coupling, the gap in r²SCAN+rVV10 of a compound of Pb, Bi or Po can be far wider than the real one, as it is in PbTe and Bi₂Te₃.", "With spin–orbit coupling a gap in r²SCAN+rVV10 is usually too narrow, unless the bands are inverted, so it needn't be nearer the real one than the gap without."], "caution": "Some of these results are doubtful; see the notes after them.", "values": {"gap_slope_with_pressure_meV_per_GPa": 125, "gap_slope_with_log_volume_eV": -2.08, "least_direct_gap_slope_with_log_volume_eV": -2.71, "hydrostatic_bulk_modulus_GPa": 16.7}, "structure": {"cell": {"a": 7.504, "b": 17.389, "c": 7.456}, "sites": [["Cs", "8j", 0.2362, 0.17, 0], ["Na", "4a", 0, 0, 0.25], ["In", "4b", 0.5, 0, 0.25], ["Bi", "8j", 0.2207, 0.4041, 0]], "relaxed_in": "r²SCAN+rVV10", "starting_structure": "a calculated one from the Alexandria database"}, "ground_state": {"method": "r²SCAN+rVV10", "program": "dft", "energy_above_hull_meV_per_atom": 0, "band_gap_eV": 0.65, "band_gap_with_spin_orbit_eV": 0.16, "magnetic_order": "none"}, "notes_on_the_results": {"notes": ["With 2% less and more volume (steps of 0.02 in ln V), and the shape and atoms relaxed, the pressure changes by +0.35 and −0.32 GPa, which is a bulk modulus of 16.7 GPa. Each 1% of volume changes a by 0.34%, b by 0.36% and c by 0.30%.", "The r²SCAN+rVV10 gap changes by +42 meV when squeezed and by −42 meV when stretched, so dE/d ln V is −2.08 eV and dE/dP is 124.7 meV per GPa.", "The least direct gap changes by +55 meV when squeezed and by −53 meV when stretched, so its dE/d ln V is −2.71 eV and its dE/dP is 162.0 meV per GPa.", "Spin–orbit coupling more than halves the gap in r²SCAN+rVV10, so these values, which leave it out, may be far off."]}, "run_times": {"this_property": ["r²SCAN+rVV10 relaxation in a fixed cell, 6 runs (12 atoms, 75 k-points): from 9 s (1 step) to 41 s (4 steps) on 16 vCPUs (Intel Xeon), summing to 2.0 min.", "r²SCAN+rVV10 single point with band energies, 3 runs (12 atoms, bands at 27 k-points): from 10 s to 20 s (both of those: 48 k-points) on 16 vCPUs (Intel Xeon), summing to 43 s.", "Together these used 44 vCPU-minutes."]}}